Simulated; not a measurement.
{"formula": "TlYTe2", "space_group": "R-3m", "property": "orbital make-up of the electronic states", "method": {"name": "r²SCAN+rVV10, with Löwdin's projections of the states", "program": "our DFT code", "known_error": "In our tests on 61 crystals, our DFT code and VASP agreed within 0.05 eV on a centre and 1 point on a share nine times in ten, but another choice of orbitals often changes a share by 10 to 60% of itself, and typically moves a centre by 0.1 eV, or by 0.3 for an early metal's d and 0.7 for a metal's p."}, "notes": ["Our DFT code projects the states on free atoms' orbitals, made orthogonal by Löwdin's method, and our own script averages over energy, so counts and shares are approximate.", "A shell's centre is the mean energy of the middle 80% of its filled states, over all its element's atoms, and its marks are the means around their 10% and 90% points. Its count includes its share of the bonds, so a formally empty shell has one too.", "Energies are from the valence-band top, and states are counted down to −17 eV. A shell may have gaps between its marks, so its centre is a mean and needn't be a level. Weight in a distant band can pull a mark far out, and the centre too.", "The shares of the highest filled and the lowest empty state are means over any states that are degenerate with them. Those within 0.3 eV can differ, since a flatter band nearby can outweigh that state.", "The rest of the states lies in shells that aren't named, such as most elements' outer s, or in no orbital, as between the atoms. Most metals' empty p shells aren't projected on, so their neighbours' counts and shares take in part of that weight.", "The d shell of Y is wide enough to take in part of the neighbours' states, so its weight in the filled states can be too high.", "These states are calculated without spin–orbit coupling, which would split Te 5p and Tl 6p.", "The remaining notes are on the crystal's structure and ground state.", "Without spin–orbit coupling, a narrow gap in r²SCAN+rVV10 of a compound of Sb, Te, Hg or Tl can be too wide as well as too narrow.", "With spin–orbit coupling a gap in r²SCAN+rVV10 is usually too narrow, so it needn't be nearer the real one than the gap without."], "structure": {"cell": {"a": 4.414, "c": 24.259}, "sites": [["Tl", "3a", 0, 0, 0], ["Y", "3b", 0, 0, 0.5], ["Te", "6c", 0, 0, 0.2386]], "relaxed_in": "r²SCAN+rVV10", "starting_structure": "a calculated one from the Materials Project"}, "values": {"filled_shells": {"Tl 6s": {"electrons_per_atom": 1.9, "centre_eV": -5.46, "lower_mark_eV": -6.6, "upper_mark_eV": -1.8}, "Tl 6p": {"electrons_per_atom": 1.0, "centre_eV": null, "lower_mark_eV": null, "upper_mark_eV": -2.2}, "Y 4d": {"electrons_per_atom": 1.8, "centre_eV": null, "lower_mark_eV": null, "upper_mark_eV": -1.8}, "Te 5s": {"electrons_per_atom": 1.7, "centre_eV": -11.28, "lower_mark_eV": -12.0, "upper_mark_eV": -10.0}, "Te 5p": {"electrons_per_atom": 4.6, "centre_eV": -2.76, "lower_mark_eV": -4.6, "upper_mark_eV": -1.6}}, "shares_within_0.3_eV_of_the_valence_band_top_percent": {"Te 5p": 72, "Tl 6s": 22, "Y 4d": 2, "Tl 6p": 2, "Te 5s": 1, "the rest": 1}, "shares_within_0.3_eV_of_the_conduction_band_bottom_percent": {"Y 4d": 80, "Te 5p": 8, "Tl 6p": 2, "Te 5s": 1, "the rest": 9}, "shares_of_the_highest_filled_state_percent": {"Te 5p": 75, "Tl 6s": 23, "Te 5s": 1, "the rest": 1}, "shares_of_the_lowest_empty_state_percent": {"Y 4d": 80, "Te 5p": 9, "Te 5s": 1, "the rest": 10}}, "ground_state": {"method": "r²SCAN+rVV10", "program": "our DFT code", "energy_above_hull_meV_per_atom": 0, "magnetic_order": "none"}, "notes_on_the_results": {"notes": ["Part of Tl 6p lies far down, among the s bands, which pull its lower mark down to −11.4 eV, and can pull its centre too, which comes out at −4.79 eV, so neither is given as a value.", "Part of Y 4d lies far down, among the s bands, which pull its lower mark down to −9.6 eV, and can pull its centre too, which comes out at −3.29 eV, so neither is given as a value."]}, "run_times": {"this_property": ["Our DFT code, r²SCAN+rVV10 single point with density of states (4 atoms, 8×8×8 k-mesh, 15×15×15 k-mesh for the density of states): 11 s on 16 vCPUs (AMD EPYC)."]}}